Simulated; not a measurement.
{"formula": "C12H12N2S2", "space_group": "P2_1", "property": "band gap under pressure", "method": {"name": "r²SCAN+rVV10, from cells of slightly less and more volume with the shape and atoms relaxed, at 0 K", "program": "dft", "known_error": "In our tests of r²SCAN on nine mostly stiff crystals without moments, the gap's dE/d ln V was on average 1.0 eV from the measured one and its dE/dP 7 meV per GPa, though a soft crystal's error per GPa can be many times that."}, "notes": ["Its molecules, chains or layers are only weakly bound to one another, so the modulus, and any slope per GPa, is rough.", "The remaining notes are on the crystal's structure and ground state.", "In a crystal of molecules, the gap in r²SCAN+rVV10 was typically 35 to 45% narrower than by G₀W₀ in our tests."], "caution": "Some of these results are doubtful; see the notes after them.", "values": {"gap_slope_with_pressure_meV_per_GPa": -114, "gap_slope_with_log_volume_eV": 1.25, "least_direct_gap_slope_with_log_volume_eV": null, "hydrostatic_bulk_modulus_GPa": 11.0}, "structure": {"cell": {"a": 6.418, "b": 7.087, "c": 12.826, "beta": 100.44}, "sites": [["C", "2a", 0.0017, 0, 0.4037], ["C", "2a", 0.0474, 0.5801, 0.2321], ["C", "2a", 0.0892, 0.0229, 0.8644], ["C", "2a", 0.1462, 0.9666, 0.5018], ["C", "2a", 0.1634, 0.5754, 0.7807], ["C", "2a", 0.2155, 0.4777, 0.6154], ["C", "2a", 0.2398, 0.8726, 0.035], ["C", "2a", 0.3068, 0.0377, 0.889], ["C", "2a", 0.3096, 0.5213, 0.7209], ["C", "2a", 0.3926, 0.9519, 0.9867], ["C", "2a", 0.3718, 0.6079, 0.3476], ["C", "2a", 0.4757, 0.9469, 0.6125], ["H", "2a", -0.0329, 0.6407, 0.2933], ["H", "2a", 0.0732, 0.9104, 0.5668], ["H", "2a", 0.1909, 0.6187, 0.8628], ["H", "2a", 0.2605, 0.7951, 0.1088], ["H", "2a", 0.3036, 0.4336, 0.5552], ["H", "2a", 0.2743, 0.6431, 0.407], ["H", "2a", 0.4012, 0.1038, 0.8373], ["H", "2a", 0.3826, 0.9098, 0.6736], ["H", "2a", 0.4314, 0.3213, 0.4], ["H", "2a", 0.4781, 0.517, 0.7514], ["H", "2a", 0.4659, 0.7335, 0.3377], ["H", "2a", 0.4399, 0.4451, 0.981], ["N", "2a", 0.2478, 0.5579, 0.2461], ["N", "2a", 0.345, 0.9956, 0.5123], ["S", "2a", 0.0091, 0.4012, 0.0381], ["S", "2a", 0.0889, 0.0751, 0.2907]], "relaxed_in": "r²SCAN+rVV10", "starting_structure": "a measured one from the Crystallography Open Database"}, "ground_state": {"method": "r²SCAN+rVV10", "program": "dft", "energy_above_hull_meV_per_atom": 241, "band_gap_eV": 2.96, "magnetic_order": "none"}, "notes_on_the_results": {"notes": ["With 2% less and more volume (steps of 0.02 in ln V), and the shape and atoms relaxed, the pressure changes by +0.24 and −0.20 GPa, which is a bulk modulus of 11.0 GPa. Each 1% of volume changes a by 0.32%, b by 0.52% and c by 0.22%, and the angles too.", "The r²SCAN+rVV10 gap changes by −28 meV when squeezed and by +22 meV when stretched, so dE/d ln V is 1.25 eV and dE/dP is −114.3 meV per GPa.", "The least direct gap changes by −40 meV when squeezed and by +27 meV when stretched. Those make no single slope. The squeezed side alone gives a dE/d ln V of 1.98 eV and the stretched side 1.34, and neither counts as a result.", "The remaining notes are on the crystal's structure and ground state.", "Its volume ends 7% smaller than in the measured structure from which it began. The calculation leaves out thermal and zero-point expansion."]}, "run_times": {"this_property": ["r²SCAN+rVV10 relaxation in a fixed cell, 9 runs (56 atoms, 72 k-points): from 40 s (2 steps) to 3.0 min (11 steps) on 16 vCPUs (Intel Xeon), summing to 15 min.", "r²SCAN+rVV10 single point with band energies, 3 runs (56 atoms, 24 k-points, bands at 40 k-points): 15 to 40 s each on 16 vCPUs, summing to 83 s.", "Together these used 4.3 vCPU-hours."]}}